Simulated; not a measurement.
{"material": "amorphous Al₀.₇Hf₀.₃O₁N₀.₄₃ on GaN", "family": "amorphous insulators on GaN and silicon carbide", "design": {"channel": "GaN", "host": "Al", "guest": "Hf", "share": 0.3, "nitrogen": 0.3}, "what": "one periodic stack of amorphous Al₀.₇Hf₀.₃O₁N₀.₄₃ and GaN(0001), with two interfaces", "formula": "Al37Ga120Hf16H18N145O59", "method": "Quenched from the melt with the learned potential PET-MAD, and partly relaxed in r²SCAN with the channel's inner planes held. The barriers use this stack's line-up, HSE06 edges for the channel, and dielectric-dependent PBE0 edges for the vibrating glass. The channel is two mirrored halves, whose backs are capped with hydrogen and face each other across a gap.", "check_against_measurements": {"summary": "Barriers for holes were compared with 18 photoemission values from three groups, mostly of simple oxides on GaN. A change of insulator within one group's values was 0.63 eV off, against 1.03 eV for predicting no change, but among the metal oxides alone it was hardly better than predicting no change. Barriers for electrons failed the same check (1.6 eV off, no better than no change), and oxynitrides, the interface's own dipole and the other properties are unchecked.", "properties": {"barrier for holes": {"bar": "missed, with an error in a change of 0.63 eV, where 0.5 was allowed and predicting no change gives 1.03", "least_change_taken_as_resolved": "0.65 eV"}}, "failed": {"barrier for electrons": "an error in a change of 1.63 eV, against a bar of 0.50 and 1.60 for predicting no change"}}, "known_limit": "Against 12 measured cases on GaN and SiC, ten of this method's conduction edges were within about 0.8 eV, as often high as low. MgO's was about 3 eV too low, and that of an oxide of Al and Ti 1.5 eV too high. So a change in the barrier for electrons between insulators was no better than predicting none.", "caveats": ["By our own rule, a cell is partly crystallised if its cations' strongest Bragg peak is over half a perfect crystal's. Glassy ones have 0.15 to 0.4 of it, and some lie between.", "The hybrid's gaps of these glasses can miss those of real films by about 2 eV either way. Silica's is 9.9 eV against a measured 8.9 (Afanas'ev and Stesmans, 2000), and MgO's barriers on GaN are 2.3 eV for holes and 0.1 for electrons, against a measured 1.2 and 2.8 (Supardan and colleagues, 2019)."], "against_photoemission": "This very pair wasn't compared. In the check's Al₂O₃ on GaN, the insulator's conduction edge over the channel's valence edge is 0.13 eV above the median of 3 series of measurements (whose values span 0.8 eV), and the barrier for holes is within 0.1 eV of the median of 2 series of measurements (whose values span 0.8 eV). Nitrogen moves the valence edge, and this design may miss by another amount.", "quench_ps": 13.8, "partly_crystallised": false, "strongest_bragg_peak_of_the_cations": 0.228, "barriers_ev": {"electrons": 1.839, "holes": 0.069}, "r2scan_gap_at_one_k_point_ev": 1.518, "largest_force_left_ev_angstrom": 0.431, "structure_from_learned_potential": {"lattice_angstrom": [[9.567, 5.524, 0.0], [-9.567, 5.524, 0.0], [0.0, 0.0, 46.412]], "sites_fractional": [["Ga", 0.9991, 0.496, 0.6044], ["Ga", 0.1642, 0.8341, 0.6061], ["Ga", 0.0003, 0.0027, 0.6061], ["Ga", 0.1703, 0.3363, 0.6018], ["Ga", 0.3321, 0.6714, 0.602], ["Ga", 0.3329, 0.1683, 0.6054], ["Ga", 0.5023, 0.5045, 0.6024], ["Ga", 0.6669, 0.8364, 0.6011], ["Ga", 0.5016, 0.0036, 0.6071], ["Ga", 0.6634, 0.3344, 0.6047], ["Ga", 0.8335, 0.6694, 0.6034], ["Ga", 0.8324, 0.1705, 0.6044], ["N", 0.1626, 0.6677, 0.5907], ["N", 0.3326, 0.0007, 0.5924], ["N", 0.1681, 0.1676, 0.5905], ["N", 0.3355, 0.5057, 0.5894], ["N", 0.4988, 0.8382, 0.5903], ["N", 0.4984, 0.3342, 0.5904], ["N", 0.669, 0.6691, 0.589], ["N", 0.8352, 0.0052, 0.5909], ["N", 0.6642, 0.1688, 0.5907], ["N", 0.8326, 0.4999, 0.592], ["N", 0.0003, 0.8352, 0.5908], ["N", 0.0014, 0.3332, 0.5902], ["Ga", 0.1657, 0.6672, 0.5485], ["Ga", 0.3334, 0.9999, 0.5495], ["Ga", 0.167, 0.166, 0.5485], ["Ga", 0.3338, 0.5008, 0.5476], ["Ga", 0.4996, 0.8347, 0.5482], ["Ga", 0.4995, 0.3326, 0.5484], ["Ga", 0.6672, 0.6668, 0.5475], ["Ga", 0.8349, 0.0016, 0.5486], ["Ga", 0.6658, 0.1664, 0.5488], ["Ga", 0.8331, 0.4997, 0.5488], ["Ga", 0.0008, 0.8341, 0.5488], ["Ga", 0.9998, 0.3331, 0.5482], ["N", 0.0, 0.5, 0.5348], ["N", 0.1667, 0.8333, 0.5348], ["N", 0.0, 0.0, 0.5348], ["N", 0.1667, 0.3333, 0.5348], ["N", 0.3333, 0.6667, 0.5348], ["N", 0.3333, 0.1667, 0.5348], ["N", 0.5, 0.5, 0.5348], ["N", 0.6667, 0.8333, 0.5348], ["N", 0.5, 0.0, 0.5348], ["N", 0.6667, 0.3333, 0.5348], ["N", 0.8333, 0.6667, 0.5348], ["N", 0.8333, 0.1667, 0.5348], ["Ga", 0.0, 0.5, 0.4926], ["Ga", 0.1667, 0.8333, 0.4926], ["Ga", 0.0, 0.0, 0.4926], ["Ga", 0.1667, 0.3333, 0.4926], ["Ga", 0.3333, 0.6667, 0.4926], ["Ga", 0.3333, 0.1667, 0.4926], ["Ga", 0.5, 0.5, 0.4926], ["Ga", 0.6667, 0.8333, 0.4926], ["Ga", 0.5, 0.0, 0.4926], ["Ga", 0.6667, 0.3333, 0.4926], ["Ga", 0.8333, 0.6667, 0.4926], ["Ga", 0.8333, 0.1667, 0.4926], ["N", 0.1667, 0.6667, 0.4788], ["N", 0.3333, 1.0, 0.4788], ["N", 0.1667, 0.1667, 0.4788], ["N", 0.3333, 0.5, 0.4788], ["N", 0.5, 0.8333, 0.4788], ["N", 0.5, 0.3333, 0.4788], ["N", 0.6667, 0.6667, 0.4788], ["N", 0.8333, 1.0, 0.4788], ["N", 0.6667, 0.1667, 0.4788], ["N", 0.8333, 0.5, 0.4788], ["N", 0.0, 0.8333, 0.4788], ["N", 1.0, 0.3333, 0.4788], ["Ga", 0.1667, 0.6667, 0.4367], ["Ga", 0.3333, 1.0, 0.4367], ["Ga", 0.1667, 0.1667, 0.4367], ["Ga", 0.3333, 0.5, 0.4367], ["Ga", 0.5, 0.8333, 0.4367], ["Ga", 0.5, 0.3333, 0.4367], ["Ga", 0.6667, 0.6667, 0.4367], ["Ga", 0.8333, 1.0, 0.4367], ["Ga", 0.6667, 0.1667, 0.4367], ["Ga", 0.8333, 0.5, 0.4367], ["Ga", 0.0, 0.8333, 0.4367], ["Ga", 1.0, 0.3333, 0.4367], ["N", 0.0, 0.5, 0.4229], ["N", 0.1667, 0.8333, 0.4229], ["N", 0.0, 0.0, 0.4229], ["N", 0.1667, 0.3333, 0.4229], ["N", 0.3333, 0.6667, 0.4229], ["N", 0.3333, 0.1667, 0.4229], ["N", 0.5, 0.5, 0.4229], ["N", 0.6667, 0.8333, 0.4229], ["N", 0.5, 0.0, 0.4229], ["N", 0.6667, 0.3333, 0.4229], ["N", 0.8333, 0.6667, 0.4229], ["N", 0.8333, 0.1667, 0.4229], ["Ga", 0.0, 0.5, 0.3807], ["Ga", 0.1667, 0.8333, 0.3807], ["Ga", 0.0, 0.0, 0.3807], ["Ga", 0.1667, 0.3333, 0.3807], ["Ga", 0.3333, 0.6667, 0.3807], ["Ga", 0.3333, 0.1667, 0.3807], ["Ga", 0.5, 0.5, 0.3807], ["Ga", 0.6667, 0.8333, 0.3807], ["Ga", 0.5, 0.0, 0.3807], ["Ga", 0.6667, 0.3333, 0.3807], ["Ga", 0.8333, 0.6667, 0.3807], ["Ga", 0.8333, 0.1667, 0.3807], ["N", 0.1667, 0.6667, 0.3669], ["N", 0.3333, 1.0, 0.3669], ["N", 0.1667, 0.1667, 0.3669], ["N", 0.3333, 0.5, 0.3669], ["N", 0.5, 0.8333, 0.3669], ["N", 0.5, 0.3333, 0.3669], ["N", 0.6667, 0.6667, 0.3669], ["N", 0.8333, 1.0, 0.3669], ["N", 0.6667, 0.1667, 0.3669], ["N", 0.8333, 0.5, 0.3669], ["N", 0.0, 0.8333, 0.3669], ["N", 1.0, 0.3333, 0.3669], ["H", 0.3333, 1.0, 0.3449], ["H", 0.1667, 0.1667, 0.3449], ["H", 0.3333, 0.5, 0.3449], ["H", 0.5, 0.8333, 0.3449], ["H", 0.6667, 0.6667, 0.3449], ["H", 0.6667, 0.1667, 0.3449], ["H", 0.8333, 0.5, 0.3449], ["H", 0.0, 0.8333, 0.3449], ["H", 1.0, 0.3333, 0.3449], ["Ga", 0.9996, 0.5027, 0.9965], ["Ga", 0.1694, 0.8339, 0.0003], ["Ga", 0.0082, 0.002, 1.0], ["Ga", 0.1699, 0.331, 0.0016], ["Ga", 0.3369, 0.6714, 0.0017], ["Ga", 0.337, 0.165, 0.0021], ["Ga", 0.4996, 0.5023, 0.0018], ["Ga", 0.6661, 0.8314, 0.9983], ["Ga", 0.5054, 0.0007, 0.0002], ["Ga", 0.6672, 0.3458, 0.9955], ["Ga", 0.8413, 0.6733, 0.9967], ["Ga", 0.8344, 0.1691, 0.0064], ["N", 0.1655, 0.6654, 0.014], ["N", 0.338, 0.9982, 0.0142], ["N", 0.1707, 0.167, 0.0152], ["N", 0.3324, 0.5007, 0.0151], ["N", 0.5076, 0.8386, 0.0145], ["N", 0.5016, 0.3356, 0.0141], ["N", 0.6713, 0.6694, 0.0128], ["N", 0.8359, 0.0004, 0.012], ["N", 0.6691, 0.1755, 0.0124], ["N", 0.8338, 0.5034, 0.0122], ["N", 0.0034, 0.8353, 0.0141], ["N", 0.0029, 0.336, 0.0128], ["Ga", 0.1659, 0.6662, 0.0557], ["Ga", 0.3333, 0.9989, 0.0562], ["Ga", 0.1673, 0.1665, 0.0566], ["Ga", 0.3337, 0.5003, 0.0566], ["Ga", 0.5012, 0.834, 0.0562], ["Ga", 0.501, 0.3339, 0.0559], ["Ga", 0.6684, 0.6673, 0.0553], ["Ga", 0.8335, 0.9981, 0.0561], ["Ga", 0.6652, 0.1687, 0.0559], ["Ga", 0.8332, 0.5005, 0.0545], ["Ga", 0.0, 0.8325, 0.0558], ["Ga", 0.0022, 0.3364, 0.0562], ["N", 0.0, 0.5, 0.0697], ["N", 0.1667, 0.8333, 0.0697], ["N", 0.0, 0.0, 0.0697], ["N", 0.1667, 0.3333, 0.0697], ["N", 0.3333, 0.6667, 0.0697], ["N", 0.3333, 0.1667, 0.0697], ["N", 0.5, 0.5, 0.0697], ["N", 0.6667, 0.8333, 0.0697], ["N", 0.5, 0.0, 0.0697], ["N", 0.6667, 0.3333, 0.0697], ["N", 0.8333, 0.6667, 0.0697], ["N", 0.8333, 0.1667, 0.0697], ["Ga", 0.0, 0.5, 0.1119], ["Ga", 0.1667, 0.8333, 0.1119], ["Ga", 0.0, 0.0, 0.1119], ["Ga", 0.1667, 0.3333, 0.1119], ["Ga", 0.3333, 0.6667, 0.1119], ["Ga", 0.3333, 0.1667, 0.1119], ["Ga", 0.5, 0.5, 0.1119], ["Ga", 0.6667, 0.8333, 0.1119], ["Ga", 0.5, 0.0, 0.1119], ["Ga", 0.6667, 0.3333, 0.1119], ["Ga", 0.8333, 0.6667, 0.1119], ["Ga", 0.8333, 0.1667, 0.1119], ["N", 0.1667, 0.6667, 0.1257], ["N", 0.3333, 1.0, 0.1257], ["N", 0.1667, 0.1667, 0.1257], ["N", 0.3333, 0.5, 0.1257], ["N", 0.5, 0.8333, 0.1257], ["N", 0.5, 0.3333, 0.1257], ["N", 0.6667, 0.6667, 0.1257], ["N", 0.8333, 1.0, 0.1257], ["N", 0.6667, 0.1667, 0.1257], ["N", 0.8333, 0.5, 0.1257], ["N", 0.0, 0.8333, 0.1257], ["N", 1.0, 0.3333, 0.1257], ["Ga", 0.1667, 0.6667, 0.1679], ["Ga", 0.3333, 1.0, 0.1679], ["Ga", 0.1667, 0.1667, 0.1679], ["Ga", 0.3333, 0.5, 0.1679], ["Ga", 0.5, 0.8333, 0.1679], ["Ga", 0.5, 0.3333, 0.1679], ["Ga", 0.6667, 0.6667, 0.1679], ["Ga", 0.8333, 1.0, 0.1679], ["Ga", 0.6667, 0.1667, 0.1679], ["Ga", 0.8333, 0.5, 0.1679], ["Ga", 0.0, 0.8333, 0.1679], ["Ga", 1.0, 0.3333, 0.1679], ["N", 0.0, 0.5, 0.1817], ["N", 0.1667, 0.8333, 0.1817], ["N", 0.0, 0.0, 0.1817], ["N", 0.1667, 0.3333, 0.1817], ["N", 0.3333, 0.6667, 0.1817], ["N", 0.3333, 0.1667, 0.1817], ["N", 0.5, 0.5, 0.1817], ["N", 0.6667, 0.8333, 0.1817], ["N", 0.5, 0.0, 0.1817], ["N", 0.6667, 0.3333, 0.1817], ["N", 0.8333, 0.6667, 0.1817], ["N", 0.8333, 0.1667, 0.1817], ["Ga", 0.0, 0.5, 0.2238], ["Ga", 0.1667, 0.8333, 0.2238], ["Ga", 0.0, 0.0, 0.2238], ["Ga", 0.1667, 0.3333, 0.2238], ["Ga", 0.3333, 0.6667, 0.2238], ["Ga", 0.3333, 0.1667, 0.2238], ["Ga", 0.5, 0.5, 0.2238], ["Ga", 0.6667, 0.8333, 0.2238], ["Ga", 0.5, 0.0, 0.2238], ["Ga", 0.6667, 0.3333, 0.2238], ["Ga", 0.8333, 0.6667, 0.2238], ["Ga", 0.8333, 0.1667, 0.2238], ["N", 0.1667, 0.6667, 0.2376], ["N", 0.3333, 1.0, 0.2376], ["N", 0.1667, 0.1667, 0.2376], ["N", 0.3333, 0.5, 0.2376], ["N", 0.5, 0.8333, 0.2376], ["N", 0.5, 0.3333, 0.2376], ["N", 0.6667, 0.6667, 0.2376], ["N", 0.8333, 1.0, 0.2376], ["N", 0.6667, 0.1667, 0.2376], ["N", 0.8333, 0.5, 0.2376], ["N", 0.0, 0.8333, 0.2376], ["N", 1.0, 0.3333, 0.2376], ["H", 0.3333, 1.0, 0.2596], ["H", 0.1667, 0.1667, 0.2596], ["H", 0.3333, 0.5, 0.2596], ["H", 0.5, 0.8333, 0.2596], ["H", 0.6667, 0.6667, 0.2596], ["H", 0.6667, 0.1667, 0.2596], ["H", 0.8333, 0.5, 0.2596], ["H", 0.0, 0.8333, 0.2596], ["H", 1.0, 0.3333, 0.2596], ["O", 0.4705, 0.1471, 0.9096], ["O", 0.3499, 0.186, 0.6468], ["O", 0.7584, 0.2596, 0.8468], ["O", 0.6529, 0.8246, 0.9574], ["Al", 0.6647, 0.6741, 0.6573], ["Al", 0.5369, 0.4294, 0.9357], ["Al", 0.8087, 0.9709, 0.8288], ["Al", 0.4949, 0.3532, 0.659], ["O", 0.6609, 0.8349, 0.8462], ["N", 0.0243, 0.2505, 0.6911], ["N", 0.3984, 0.8382, 0.6947], ["Al", 0.5257, 0.9821, 0.8258], ["Hf", 0.3247, 0.975, 0.6732], ["O", 0.485, 0.384, 0.697], ["O", 0.9681, 0.2569, 0.8232], ["Hf", 0.0057, 0.8683, 0.8344], ["Al", 0.2989, 0.6565, 0.7112], ["Al", 0.3578, 0.1496, 0.8248], ["O", 0.9424, 0.9904, 0.8557], ["N", 0.9936, 0.5088, 0.9561], ["O", 0.1664, 0.825, 0.9599], ["N", 0.2211, 0.1224, 0.7006], ["N", 0.411, 0.8189, 0.8093], ["N", 0.0409, 0.6859, 0.9087], ["O", 0.671, 0.2551, 0.7573], ["Al", 0.5046, 0.1362, 0.77], ["O", 0.653, 0.8138, 0.6405], ["N", 0.6556, 0.5795, 0.913], ["N", 0.917, 0.9565, 0.7986], ["O", 0.3426, 0.5304, 0.6916], ["Al", 0.7331, 0.7406, 0.9367], ["O", 0.3656, 0.3156, 0.9202], ["O", 0.2323, 0.5027, 0.7994], ["N", 0.4558, 0.5453, 0.8598], ["O", 0.8361, 0.3327, 0.6967], ["O", 0.7031, 0.0463, 0.8139], ["Hf", 0.8806, 0.1842, 0.7223], ["N", 0.0168, 0.001, 0.646], ["N", 0.5058, 0.5132, 0.6436], ["Hf", 0.8449, 0.5108, 0.9305], ["N", 0.512, 0.0079, 0.6482], ["O", 0.8985, 0.9921, 0.7271], ["Al", 0.372, 0.3314, 0.7733], ["O", 0.1905, 0.036, 0.8128], ["N", 0.6365, 0.7125, 0.6944], ["O", 0.2041, 0.887, 0.7088], ["O", 0.9452, 0.8242, 0.6967], ["Al", 0.6278, 0.6082, 0.7739], ["O", 0.6516, 0.9195, 0.757], ["O", 0.3655, 0.8417, 0.9181], ["N", 0.8581, 0.7021, 0.956], ["O", 0.1977, 0.3233, 0.9617], ["O", 0.8245, 0.2064, 0.6428], ["Al", 0.3434, 0.5147, 0.6547], ["O", 0.8573, 0.8665, 0.9104], ["Hf", 0.5738, 0.8816, 0.6729], ["O", 0.983, 0.5349, 0.8545], ["Al", 0.3209, 0.4992, 0.9493], ["O", 0.6382, 0.3359, 0.6461], ["N", 0.0957, 0.9093, 0.7565], ["N", 0.4279, 0.9647, 0.7532], ["O", 0.4005, 0.206, 0.7546], ["O", 0.4783, 0.5056, 0.9618], ["Al", 0.1558, 0.6547, 0.6597], ["O", 0.8263, 0.691, 0.6443], ["Hf", 0.0694, 0.3335, 0.7842], ["O", 0.6995, 0.5076, 0.7894], ["Al", 0.2382, 0.868, 0.7457], ["Al", 0.5007, 0.1532, 0.9468], ["Al", 0.8213, 0.9524, 0.7648], ["O", 0.0197, 0.495, 0.6442], ["Al", 0.4403, 0.845, 0.8844], ["O", 0.4194, 0.6535, 0.7363], ["O", 0.1822, 0.2344, 0.7739], ["O", 0.5269, 0.0112, 0.9596], ["Al", 0.2963, 0.5305, 0.8813], ["Hf", 0.6528, 0.6994, 0.8765], ["N", 0.1497, 0.8156, 0.6485], ["Al", 0.0887, 0.9577, 0.7179], ["Hf", 0.9547, 0.3236, 0.8682], ["N", 0.3513, 0.6739, 0.9619], ["O", 0.9594, 0.7095, 0.8042], ["O", 0.0545, 0.0219, 0.9616], ["O", 0.8194, 0.6966, 0.8509], ["Hf", 0.6067, 0.2355, 0.8745], ["O", 0.5268, 0.6618, 0.7937], ["O", 0.6441, 0.4199, 0.8507], ["N", 0.1156, 0.5714, 0.6956], ["Al", 0.3974, 0.2204, 0.7157], ["Al", 0.1235, 0.6912, 0.8712], ["O", 0.343, 0.1464, 0.962], ["O", 0.21, 0.695, 0.7463], ["Al", 0.4724, 0.3976, 0.8467], ["Al", 0.9998, 0.3947, 0.6778], ["Al", 0.5192, 0.0009, 0.7191], ["O", 0.4883, 0.4753, 0.751], ["N", 0.4002, 0.2167, 0.8611], ["Al", 0.0461, 0.5556, 0.7329], ["O", 0.4109, 0.3262, 0.8101], ["Al", 0.323, 0.1687, 0.8965], ["Al", 0.4862, 0.5558, 0.7148], ["O", 0.1381, 0.843, 0.8565], ["O", 0.1521, 0.3959, 0.8649], ["Hf", 0.464, 0.7923, 0.7688], ["N", 0.6367, 0.3452, 0.954], ["Hf", 0.1801, 0.6669, 0.9373], ["N", 0.7768, 0.7478, 0.7543], ["N", 0.2965, 0.6888, 0.8658], ["Al", 0.9693, 0.0367, 0.8931], ["O", 0.4872, 0.1149, 0.8089], ["O", 0.3108, 0.6514, 0.643], ["O", 0.5573, 0.7955, 0.903], ["O", 0.7829, 0.3558, 0.8988], ["Al", 0.7773, 0.4268, 0.7686], ["Al", 0.7947, 0.8063, 0.7164], ["Hf", 0.1319, 0.1782, 0.6688], ["O", 0.8965, 0.152, 0.7662], ["Al", 0.0973, 0.0438, 0.7828], ["Al", 0.2061, 0.1759, 0.9446], ["O", 0.2072, 0.3527, 0.6417], ["Al", 0.4973, 0.8305, 0.9411], ["O", 0.0168, 0.3939, 0.7467], ["O", 0.9199, 0.1647, 0.8921], ["Hf", 0.8304, 0.535, 0.8304], ["Al", 0.987, 0.8321, 0.6592], ["Hf", 0.3797, 0.64, 0.8258], ["N", 0.1411, 0.064, 0.9092], ["Hf", 0.6856, 0.2015, 0.6689], ["Al", 0.9308, 0.7389, 0.7674], ["O", 0.25, 0.5222, 0.9173], ["O", 0.8597, 0.3981, 0.7983], ["O", 0.4883, 0.1343, 0.7005], ["O", 0.5194, 0.0095, 0.8637], ["N", 0.6845, 0.0484, 0.6995], ["Al", 0.8022, 0.2285, 0.8124], ["O", 0.911, 0.577, 0.7491], ["Hf", 0.0364, 0.8561, 0.9326]]}, "structure_after_r2scan": {"lattice_angstrom": [[9.567, 5.524, 0.0], [-9.567, 5.524, 0.0], [0.0, 0.0, 46.412]], "sites_fractional": [["Ga", 0.9954, 0.4942, 0.6045], ["Ga", 0.1628, 0.834, 0.6073], ["Ga", 0.9976, 0.0017, 0.6065], ["Ga", 0.166, 0.3337, 0.6018], ["Ga", 0.3289, 0.6699, 0.6022], ["Ga", 0.3294, 0.1688, 0.6058], ["Ga", 0.5014, 0.5027, 0.6023], ["Ga", 0.665, 0.835, 0.6016], ["Ga", 0.4996, 0.0016, 0.608], ["Ga", 0.6605, 0.3322, 0.6055], ["Ga", 0.8318, 0.6687, 0.604], ["Ga", 0.8285, 0.1701, 0.6061], ["N", 0.1598, 0.6668, 0.5909], ["N", 0.3309, 0.0005, 0.593], ["N", 0.1647, 0.1662, 0.5903], ["N", 0.3331, 0.504, 0.5896], ["N", 0.4966, 0.8361, 0.5905], ["N", 0.4968, 0.3327, 0.5903], ["N", 0.668, 0.6686, 0.5891], ["N", 0.8323, 0.0052, 0.5914], ["N", 0.6616, 0.1676, 0.5913], ["N", 0.8295, 0.4987, 0.5922], ["N", 0.9988, 0.8342, 0.5912], ["N", 0.9974, 0.3314, 0.5904], ["Ga", 0.1652, 0.6673, 0.5488], ["Ga", 0.3333, 1.0, 0.55], ["Ga", 0.1666, 0.1658, 0.5486], ["Ga", 0.3335, 0.5007, 0.5479], ["Ga", 0.4995, 0.8347, 0.5485], ["Ga", 0.4995, 0.3324, 0.5485], ["Ga", 0.6673, 0.6669, 0.5477], ["Ga", 0.8346, 0.002, 0.5491], ["Ga", 0.6655, 0.1663, 0.5493], ["Ga", 0.8324, 0.4996, 0.5491], ["Ga", 0.0006, 0.834, 0.5492], ["Ga", 0.999, 0.3326, 0.5485], ["N", 0.0, 0.5, 0.5348], ["N", 0.1667, 0.8333, 0.5348], ["N", 0.0, 0.0, 0.5348], ["N", 0.1667, 0.3333, 0.5348], ["N", 0.3333, 0.6667, 0.5348], ["N", 0.3333, 0.1667, 0.5348], ["N", 0.5, 0.5, 0.5348], ["N", 0.6667, 0.8333, 0.5348], ["N", 0.5, 0.0, 0.5348], ["N", 0.6667, 0.3333, 0.5348], ["N", 0.8333, 0.6667, 0.5348], ["N", 0.8333, 0.1667, 0.5348], ["Ga", 0.0, 0.5, 0.4926], ["Ga", 0.1667, 0.8333, 0.4926], ["Ga", 0.0, 0.0, 0.4926], ["Ga", 0.1667, 0.3333, 0.4926], ["Ga", 0.3333, 0.6667, 0.4926], ["Ga", 0.3333, 0.1667, 0.4926], ["Ga", 0.5, 0.5, 0.4926], ["Ga", 0.6667, 0.8333, 0.4926], ["Ga", 0.5, 0.0, 0.4926], ["Ga", 0.6667, 0.3333, 0.4926], ["Ga", 0.8333, 0.6667, 0.4926], ["Ga", 0.8333, 0.1667, 0.4926], ["N", 0.1667, 0.6667, 0.4788], ["N", 0.3333, 1.0, 0.4788], ["N", 0.1667, 0.1667, 0.4788], ["N", 0.3333, 0.5, 0.4788], ["N", 0.5, 0.8333, 0.4788], ["N", 0.5, 0.3333, 0.4788], ["N", 0.6667, 0.6667, 0.4788], ["N", 0.8333, 1.0, 0.4788], ["N", 0.6667, 0.1667, 0.4788], ["N", 0.8333, 0.5, 0.4788], ["N", 0.0, 0.8333, 0.4788], ["N", 1.0, 0.3333, 0.4788], ["Ga", 0.1667, 0.6667, 0.4367], ["Ga", 0.3333, 1.0, 0.4367], ["Ga", 0.1667, 0.1667, 0.4367], ["Ga", 0.3333, 0.5, 0.4367], ["Ga", 0.5, 0.8333, 0.4367], ["Ga", 0.5, 0.3333, 0.4367], ["Ga", 0.6667, 0.6667, 0.4367], ["Ga", 0.8333, 1.0, 0.4367], ["Ga", 0.6667, 0.1667, 0.4367], ["Ga", 0.8333, 0.5, 0.4367], ["Ga", 0.0, 0.8333, 0.4367], ["Ga", 1.0, 0.3333, 0.4367], ["N", 0.0, 0.5, 0.4229], ["N", 0.1667, 0.8333, 0.4229], ["N", 0.0, 0.0, 0.4229], ["N", 0.1667, 0.3333, 0.4229], ["N", 0.3333, 0.6667, 0.4229], ["N", 0.3333, 0.1667, 0.4229], ["N", 0.5, 0.5, 0.4229], ["N", 0.6667, 0.8333, 0.4229], ["N", 0.5, 0.0, 0.4229], ["N", 0.6667, 0.3333, 0.4229], ["N", 0.8333, 0.6667, 0.4229], ["N", 0.8333, 0.1667, 0.4229], ["Ga", 0.0, 0.5, 0.3807], ["Ga", 0.1667, 0.8333, 0.3807], ["Ga", 0.0, 0.0, 0.3807], ["Ga", 0.1667, 0.3333, 0.3807], ["Ga", 0.3333, 0.6667, 0.3807], ["Ga", 0.3333, 0.1667, 0.3807], ["Ga", 0.5, 0.5, 0.3807], ["Ga", 0.6667, 0.8333, 0.3807], ["Ga", 0.5, 0.0, 0.3807], ["Ga", 0.6667, 0.3333, 0.3807], ["Ga", 0.8333, 0.6667, 0.3807], ["Ga", 0.8333, 0.1667, 0.3807], ["N", 0.1667, 0.6667, 0.3669], ["N", 0.3333, 1.0, 0.3669], ["N", 0.1667, 0.1667, 0.3669], ["N", 0.3333, 0.5, 0.3669], ["N", 0.5, 0.8333, 0.3669], ["N", 0.5, 0.3333, 0.3669], ["N", 0.6667, 0.6667, 0.3669], ["N", 0.8333, 1.0, 0.3669], ["N", 0.6667, 0.1667, 0.3669], ["N", 0.8333, 0.5, 0.3669], ["N", 0.0, 0.8333, 0.3669], ["N", 1.0, 0.3333, 0.3669], ["H", 0.3333, 1.0, 0.3449], ["H", 0.1667, 0.1667, 0.3449], ["H", 0.3333, 0.5, 0.3449], ["H", 0.5, 0.8333, 0.3449], ["H", 0.6667, 0.6667, 0.3449], ["H", 0.6667, 0.1667, 0.3449], ["H", 0.8333, 0.5, 0.3449], ["H", 0.0, 0.8333, 0.3449], ["H", 1.0, 0.3333, 0.3449], ["Ga", 0.9992, 0.4999, 0.9959], ["Ga", 0.1694, 0.8311, 0.9996], ["Ga", 0.009, 0.9993, 0.9999], ["Ga", 0.1699, 0.328, 0.0017], ["Ga", 0.3366, 0.6685, 0.0016], ["Ga", 0.3372, 0.1624, 0.0015], ["Ga", 0.5, 0.4996, 0.0018], ["Ga", 0.6659, 0.8285, 0.9984], ["Ga", 0.5052, 0.9979, 0.0001], ["Ga", 0.6672, 0.3421, 0.9953], ["Ga", 0.8416, 0.6704, 0.9966], ["Ga", 0.8345, 0.167, 0.0059], ["N", 0.1653, 0.6633, 0.0138], ["N", 0.3378, 0.9956, 0.0141], ["N", 0.1713, 0.1644, 0.0152], ["N", 0.3329, 0.498, 0.0152], ["N", 0.5075, 0.836, 0.0146], ["N", 0.5016, 0.3329, 0.014], ["N", 0.6712, 0.6667, 0.013], ["N", 0.8363, 0.9982, 0.012], ["N", 0.6692, 0.1726, 0.0126], ["N", 0.8338, 0.5003, 0.0121], ["N", 0.0041, 0.8328, 0.0141], ["N", 0.0033, 0.3338, 0.0128], ["Ga", 0.1656, 0.6661, 0.0554], ["Ga", 0.3331, 0.9984, 0.0559], ["Ga", 0.1675, 0.1663, 0.0565], ["Ga", 0.3336, 0.5, 0.0565], ["Ga", 0.5011, 0.8338, 0.0561], ["Ga", 0.5008, 0.3335, 0.0557], ["Ga", 0.6683, 0.6668, 0.0552], ["Ga", 0.8335, 0.9978, 0.0558], ["Ga", 0.6651, 0.1684, 0.0557], ["Ga", 0.8331, 0.5002, 0.0543], ["Ga", 0.0002, 0.8321, 0.0555], ["Ga", 0.0021, 0.3362, 0.0559], ["N", 0.0, 0.5, 0.0697], ["N", 0.1667, 0.8333, 0.0697], ["N", 0.0, 0.0, 0.0697], ["N", 0.1667, 0.3333, 0.0697], ["N", 0.3333, 0.6667, 0.0697], ["N", 0.3333, 0.1667, 0.0697], ["N", 0.5, 0.5, 0.0697], ["N", 0.6667, 0.8333, 0.0697], ["N", 0.5, 0.0, 0.0697], ["N", 0.6667, 0.3333, 0.0697], ["N", 0.8333, 0.6667, 0.0697], ["N", 0.8333, 0.1667, 0.0697], ["Ga", 0.0, 0.5, 0.1119], ["Ga", 0.1667, 0.8333, 0.1119], ["Ga", 0.0, 0.0, 0.1119], ["Ga", 0.1667, 0.3333, 0.1119], ["Ga", 0.3333, 0.6667, 0.1119], ["Ga", 0.3333, 0.1667, 0.1119], ["Ga", 0.5, 0.5, 0.1119], ["Ga", 0.6667, 0.8333, 0.1119], ["Ga", 0.5, 0.0, 0.1119], ["Ga", 0.6667, 0.3333, 0.1119], ["Ga", 0.8333, 0.6667, 0.1119], ["Ga", 0.8333, 0.1667, 0.1119], ["N", 0.1667, 0.6667, 0.1257], ["N", 0.3333, 1.0, 0.1257], ["N", 0.1667, 0.1667, 0.1257], ["N", 0.3333, 0.5, 0.1257], ["N", 0.5, 0.8333, 0.1257], ["N", 0.5, 0.3333, 0.1257], ["N", 0.6667, 0.6667, 0.1257], ["N", 0.8333, 1.0, 0.1257], ["N", 0.6667, 0.1667, 0.1257], ["N", 0.8333, 0.5, 0.1257], ["N", 0.0, 0.8333, 0.1257], ["N", 1.0, 0.3333, 0.1257], ["Ga", 0.1667, 0.6667, 0.1679], ["Ga", 0.3333, 1.0, 0.1679], ["Ga", 0.1667, 0.1667, 0.1679], ["Ga", 0.3333, 0.5, 0.1679], ["Ga", 0.5, 0.8333, 0.1679], ["Ga", 0.5, 0.3333, 0.1679], ["Ga", 0.6667, 0.6667, 0.1679], ["Ga", 0.8333, 1.0, 0.1679], ["Ga", 0.6667, 0.1667, 0.1679], ["Ga", 0.8333, 0.5, 0.1679], ["Ga", 0.0, 0.8333, 0.1679], ["Ga", 1.0, 0.3333, 0.1679], ["N", 0.0, 0.5, 0.1817], ["N", 0.1667, 0.8333, 0.1817], ["N", 0.0, 0.0, 0.1817], ["N", 0.1667, 0.3333, 0.1817], ["N", 0.3333, 0.6667, 0.1817], ["N", 0.3333, 0.1667, 0.1817], ["N", 0.5, 0.5, 0.1817], ["N", 0.6667, 0.8333, 0.1817], ["N", 0.5, 0.0, 0.1817], ["N", 0.6667, 0.3333, 0.1817], ["N", 0.8333, 0.6667, 0.1817], ["N", 0.8333, 0.1667, 0.1817], ["Ga", 0.0, 0.5, 0.2238], ["Ga", 0.1667, 0.8333, 0.2238], ["Ga", 0.0, 0.0, 0.2238], ["Ga", 0.1667, 0.3333, 0.2238], ["Ga", 0.3333, 0.6667, 0.2238], ["Ga", 0.3333, 0.1667, 0.2238], ["Ga", 0.5, 0.5, 0.2238], ["Ga", 0.6667, 0.8333, 0.2238], ["Ga", 0.5, 0.0, 0.2238], ["Ga", 0.6667, 0.3333, 0.2238], ["Ga", 0.8333, 0.6667, 0.2238], ["Ga", 0.8333, 0.1667, 0.2238], ["N", 0.1667, 0.6667, 0.2376], ["N", 0.3333, 1.0, 0.2376], ["N", 0.1667, 0.1667, 0.2376], ["N", 0.3333, 0.5, 0.2376], ["N", 0.5, 0.8333, 0.2376], ["N", 0.5, 0.3333, 0.2376], ["N", 0.6667, 0.6667, 0.2376], ["N", 0.8333, 1.0, 0.2376], ["N", 0.6667, 0.1667, 0.2376], ["N", 0.8333, 0.5, 0.2376], ["N", 0.0, 0.8333, 0.2376], ["N", 1.0, 0.3333, 0.2376], ["H", 0.3333, 1.0, 0.2596], ["H", 0.1667, 0.1667, 0.2596], ["H", 0.3333, 0.5, 0.2596], ["H", 0.5, 0.8333, 0.2596], ["H", 0.6667, 0.6667, 0.2596], ["H", 0.6667, 0.1667, 0.2596], ["H", 0.8333, 0.5, 0.2596], ["H", 0.0, 0.8333, 0.2596], ["H", 1.0, 0.3333, 0.2596], ["O", 0.4706, 0.1453, 0.9089], ["O", 0.337, 0.1955, 0.6461], ["O", 0.7493, 0.2619, 0.8404], ["O", 0.6521, 0.8172, 0.9579], ["Al", 0.6607, 0.6697, 0.6579], ["Al", 0.5346, 0.4183, 0.9357], ["Al", 0.7804, 0.9397, 0.8294], ["Al", 0.4882, 0.3485, 0.6594], ["O", 0.6239, 0.7967, 0.8444], ["N", 0.015, 0.2412, 0.6912], ["N", 0.4067, 0.8263, 0.6973], ["Al", 0.5149, 0.9762, 0.8253], ["Hf", 0.3338, 0.9562, 0.677], ["O", 0.4781, 0.3817, 0.6972], ["O", 0.9679, 0.2537, 0.8228], ["Hf", 0.9895, 0.8475, 0.8338], ["Al", 0.2972, 0.6373, 0.7078], ["Al", 0.3371, 0.1324, 0.8243], ["O", 0.91, 0.9562, 0.8563], ["N", 0.992, 0.5027, 0.9556], ["O", 0.1667, 0.819, 0.9594], ["N", 0.2093, 0.1179, 0.7024], ["N", 0.4016, 0.8082, 0.8107], ["N", 0.0381, 0.6767, 0.9081], ["O", 0.6605, 0.2422, 0.7592], ["Al", 0.4901, 0.1242, 0.7696], ["O", 0.653, 0.8107, 0.6408], ["N", 0.6574, 0.5689, 0.9136], ["N", 0.8907, 0.9402, 0.7986], ["O", 0.3384, 0.5175, 0.6897], ["Al", 0.7313, 0.7323, 0.9371], ["O", 0.3618, 0.3077, 0.9202], ["O", 0.2448, 0.5173, 0.7981], ["N", 0.4463, 0.5245, 0.8623], ["O", 0.8328, 0.3312, 0.6983], ["O", 0.6922, 0.0302, 0.8158], ["Hf", 0.8789, 0.1827, 0.7241], ["N", 0.0115, 0.9983, 0.6464], ["N", 0.5035, 0.5107, 0.6433], ["Hf", 0.8446, 0.5039, 0.9288], ["N", 0.5104, 0.9976, 0.6491], ["O", 0.8705, 0.9859, 0.7306], ["Al", 0.3544, 0.3157, 0.773], ["O", 0.1664, 0.0256, 0.813], ["N", 0.6293, 0.7066, 0.695], ["O", 0.1983, 0.8731, 0.7105], ["O", 0.9411, 0.8293, 0.6973], ["Al", 0.6163, 0.5896, 0.7734], ["O", 0.6095, 0.8857, 0.7551], ["O", 0.3697, 0.8371, 0.9182], ["N", 0.8585, 0.6967, 0.9562], ["O", 0.1975, 0.3179, 0.962], ["O", 0.8141, 0.2059, 0.6444], ["Al", 0.3389, 0.5096, 0.653], ["O", 0.8555, 0.8575, 0.9115], ["Hf", 0.5815, 0.8839, 0.6736], ["O", 0.9792, 0.5241, 0.8534], ["Al", 0.3214, 0.4929, 0.9493], ["O", 0.63, 0.3294, 0.6464], ["N", 0.0819, 0.9016, 0.7571], ["N", 0.414, 0.95, 0.7543], ["O", 0.3868, 0.1927, 0.754], ["O", 0.4784, 0.4978, 0.9618], ["Al", 0.145, 0.6464, 0.6595], ["O", 0.8241, 0.689, 0.6449], ["Hf", 0.0718, 0.3482, 0.7859], ["O", 0.6914, 0.4901, 0.7888], ["Al", 0.2267, 0.861, 0.7478], ["Al", 0.5003, 0.1461, 0.946], ["Al", 0.7841, 0.9261, 0.766], ["O", 0.0094, 0.4892, 0.6445], ["Al", 0.4421, 0.8353, 0.8846], ["O", 0.3899, 0.6187, 0.7365], ["O", 0.1636, 0.2266, 0.7744], ["O", 0.5269, 0.0061, 0.9598], ["Al", 0.2857, 0.5151, 0.8816], ["Hf", 0.6477, 0.6761, 0.8771], ["N", 0.1481, 0.8132, 0.6498], ["Al", 0.09, 0.9503, 0.7182], ["Hf", 0.9414, 0.308, 0.8655], ["N", 0.3509, 0.6675, 0.962], ["O", 0.946, 0.6937, 0.8036], ["O", 0.0566, 0.0165, 0.9618], ["O", 0.8076, 0.6741, 0.8507], ["Hf", 0.6014, 0.2248, 0.8722], ["O", 0.52, 0.6491, 0.7927], ["O", 0.6319, 0.4085, 0.8506], ["N", 0.1129, 0.5661, 0.6958], ["Al", 0.389, 0.2149, 0.715], ["Al", 0.1201, 0.6802, 0.8698], ["O", 0.3432, 0.1422, 0.9617], ["O", 0.1955, 0.6875, 0.7517], ["Al", 0.459, 0.3793, 0.8464], ["Al", 0.9902, 0.3844, 0.6775], ["Al", 0.5392, 0.9527, 0.7284], ["O", 0.4767, 0.4584, 0.7511], ["N", 0.3881, 0.1993, 0.8603], ["Al", 0.0445, 0.551, 0.7333], ["O", 0.3944, 0.3112, 0.8098], ["Al", 0.3185, 0.1605, 0.8961], ["Al", 0.4767, 0.5411, 0.7148], ["O", 0.1278, 0.8299, 0.8553], ["O", 0.1379, 0.3795, 0.8672], ["Hf", 0.4037, 0.7452, 0.7709], ["N", 0.6368, 0.3381, 0.954], ["Hf", 0.1801, 0.6596, 0.9361], ["N", 0.7626, 0.7342, 0.7543], ["N", 0.2947, 0.6782, 0.8667], ["Al", 0.9565, 0.0236, 0.8925], ["O", 0.4664, 0.0986, 0.8084], ["O", 0.3022, 0.6457, 0.6429], ["O", 0.5594, 0.7849, 0.9032], ["O", 0.7787, 0.3459, 0.8963], ["Al", 0.7749, 0.4164, 0.7679], ["Al", 0.7874, 0.8022, 0.7172], ["Hf", 0.1297, 0.1749, 0.6691], ["O", 0.8627, 0.1543, 0.7708], ["Al", 0.0711, 0.0336, 0.7831], ["Al", 0.204, 0.1706, 0.9441], ["O", 0.1956, 0.3501, 0.6416], ["Al", 0.4983, 0.8229, 0.941], ["O", 0.022, 0.3901, 0.746], ["O", 0.8992, 0.1454, 0.8895], ["Hf", 0.8194, 0.5091, 0.8296], ["Al", 0.985, 0.8317, 0.6599], ["Hf", 0.4055, 0.6462, 0.8288], ["N", 0.1342, 0.0578, 0.9087], ["Hf", 0.6753, 0.1994, 0.6723], ["Al", 0.919, 0.7266, 0.767], ["O", 0.2494, 0.5158, 0.9179], ["O", 0.8752, 0.3951, 0.7951], ["O", 0.4791, 0.1429, 0.6955], ["O", 0.5173, 0.0005, 0.8636], ["N", 0.6819, 0.0478, 0.7018], ["Al", 0.8029, 0.2079, 0.8056], ["O", 0.903, 0.5678, 0.7478], ["Hf", 0.0351, 0.8503, 0.9322]]}, "definitions": "The barrier for holes is the channel's valence edge less the insulator's, and that for electrons is the insulator's conduction edge less the channel's. By our own rule, the glass's valence edge passes over one filled level for every 20 anions, which in oxides usually puts it 0.2 to 0.7 eV under the highest, and with nitrogen can put it further. Its conduction edge passes over up to as many empty levels that are spread over fewer than ten atoms.", "run_times": ["r²SCAN and HSE06 on the channel's crystal (4 atoms): 11 s on 16 vCPUs (Intel Xeon).", "melt, quench and vibrations of the glass with PET-MAD, 6 runs (122 atoms): 1,788 to 2,610 s each on 4 vCPUs (AMD EPYC, Intel Xeon).", "r²SCAN relaxation of the glass in the DFT code, 6 runs (122 atoms): 153 to 693 s each on 16 vCPUs (AMD EPYC).", "levels of the glass in the DFT code, once with HSE06 and twice with dielectric-dependent PBE0, 6 runs (122 atoms): 315 to 506 s each on 16 vCPUs (AMD EPYC).", "melt and quench of the insulator on the channel with PET-MAD, 10 runs (305 atoms): 1,012 to 1,659 s each on 16 vCPUs (AMD EPYC, Intel Xeon).", "r²SCAN relaxation of the stack in the DFT code, 10 runs (395 atoms): 404 to 1,120 s each on 16 vCPUs (Intel Xeon)."]}